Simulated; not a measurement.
{"series": "La on Mg's site in different crystals", "what_changes": "the host, in order of its band gap", "about": "These values are gathered from the members' own records, and the series may have further members that aren't given here. A pair of members is compared in the methods that have both. The methods disagree on it if two put it in opposite orders, each by more than any stated margin, and it's otherwise too close to tell if one is within that margin. Signs are counted likewise. A percentage is null where the mean size is within the margin. Agreement between methods doesn't show that they're right.", "quantities": [{"quantity": "the donor level, at which it stops being positive, in eV below the conduction-band bottom", "methods_and_checks": ["Each member is one guest atom in a supercell at one k-point, corrected for the cell's size, and usually by a larger cell in r²SCAN, which in narrow gaps has four. With VASP its structures were searched for in PBEsol and relaxed in r²SCAN, with rVV10 where that is named. The hybrids HSE06 and DD-RSH-CAM, in our DFT code, start mainly from those and from each other's, and r²SCAN's levels are set against HSE06's band edges, so the three aren't independent. Spin–orbit coupling is left out. Where an element has several sites, members may be on different ones. A value that isn't settled is left out, and the members' own records have further doubts. On 104 measured levels r²SCAN was 14% of the gap off on average, which passed our mark. It missed on 3d metals on a site and in Ge. On 105 measured levels HSE06 was 13% of the gap off on average, which passed our mark. It missed on 3d metals on a site, on interstitials and in Ge. On 98 measured levels DD-RSH-CAM was 16% of the gap off on average, which passed our mark. It missed on 3d metals on a site, on interstitials, in Ge, on single acceptors, on interstitial hydrogen and on 3d metals. The tests of the method as it's run here weren't blind: the calculation, and our rules for which values count, were refined after results on those cases had been seen, though nothing was fitted to them. In earlier blind tests against measurement, all three passed our mark on hydrogen and missed it on single donors, and r²SCAN passed it on 3d metals and missed it on single acceptors. A level in the gap is never negative, so the tally of signs says nothing here."], "members": [{"member": "MgZn7Se8 (F-43m)", "note": "A hydrogen-like model gives it in each method.", "r²SCAN": 0.02, "HSE06": 0.02, "DD-RSH-CAM": 0.02}, {"member": "MgZn3Se4 (P-43m)", "note": "A hydrogen-like model gives it in each method.", "r²SCAN": 0.03, "HSE06": 0.03, "DD-RSH-CAM": 0.03}, {"member": "MgZnSe2 (P-4m2)", "note": "A hydrogen-like model gives it in each method.", "r²SCAN+rVV10": 0.04, "HSE06": 0.04, "DD-RSH-CAM": 0.04}, {"member": "MgZnO2 (Pmc2_1)", "note": "A hydrogen-like model gives it in each method.", "r²SCAN": 0.08, "HSE06": 0.08, "DD-RSH-CAM": 0.08}], "agreement": {"margin": 0.05, "all methods": {"on_each_member's_sign": {"agree": 1, "disagree": 0, "too_close_to_tell": 3}, "on_each_pair's_order": {"agree": 1, "disagree": 0, "too_close_to_tell": 5}}, "DD-RSH-CAM against HSE06": {"on_each_member's_sign": {"agree": 1, "disagree": 0, "too_close_to_tell": 3}, "on_each_pair's_order": {"agree": 1, "disagree": 0, "too_close_to_tell": 5}, "mean_difference": 0.0, "mean_absolute_difference_as_percent_of_the_mean_size": null, "mean_absolute_difference_in_changes_between_members_as_percent_of_their_mean_size": null}, "r²SCAN against HSE06": {"on_each_member's_sign": {"agree": 1, "disagree": 0, "too_close_to_tell": 2}, "on_each_pair's_order": {"agree": 1, "disagree": 0, "too_close_to_tell": 2}, "mean_difference": 0.0, "mean_absolute_difference_as_percent_of_the_mean_size": null, "mean_absolute_difference_in_changes_between_members_as_percent_of_their_mean_size": null}}}, {"quantity": "formation energy from the elements at 0 K, with the Fermi level in mid-gap, in eV", "methods_and_checks": ["The guest comes from its element at 0 K, and any atom that it replaces returns to its own, so no compound limits their chemical potentials. The Fermi level is in the middle of HSE06's gap, and each method has its own lowest charge there. The elements have r²SCAN's structures and magnetic orders in each method, but for weak moments and moves worth under 0.05 eV, and any change that r²SCAN found in a larger supercell is added in each. Unless it's noted otherwise, the r²SCAN and rev-vdW-DF2 values are VASP's, shifted by our DFT code's difference from it on single points in r²SCAN. The HSE06 value comes from the same code and supercells as its levels, with no dispersion forces. The rev-vdW-DF2 value comes from single points in VASP on r²SCAN's structures and spins, at each charge within 0.5 eV of the lowest in r²SCAN. HSE06's and rev-vdW-DF2's formation energies haven't been checked against measurements."], "members": [{"member": "MgZn7Se8 (F-43m)", "note": "HSE06's value rests on elemental La, and a hybrid is poorly suited to a metal with partly filled d bands.", "r²SCAN": -0.39, "HSE06": -0.41, "rev-vdW-DF2": -0.16}, {"member": "MgZn3Se4 (P-43m)", "note": "HSE06's value rests on elemental La, and a hybrid is poorly suited to a metal with partly filled d bands.", "r²SCAN": -0.66, "HSE06": -0.7, "rev-vdW-DF2": -0.34}, {"member": "Mg3CdTe4 (P-43m)", "note": "HSE06's value rests on elemental La, and a hybrid is poorly suited to a metal with partly filled d bands.", "r²SCAN+rVV10": -0.71, "HSE06": -0.76, "rev-vdW-DF2": -0.34}, {"member": "MgZnSe2 (P-4m2)", "note": "HSE06's value rests on elemental La, and a hybrid is poorly suited to a metal with partly filled d bands.", "r²SCAN+rVV10": -0.74, "HSE06": -0.77, "rev-vdW-DF2": -0.41}, {"member": "MgZnO2 (Pmc2_1)", "note": "HSE06's value rests on elemental La, and a hybrid is poorly suited to a metal with partly filled d bands.", "r²SCAN": -1.57, "HSE06": -1.54, "rev-vdW-DF2": -1.29}, {"member": "MgO (Fm-3m)", "note": "HSE06's value rests on elemental La, and a hybrid is poorly suited to a metal with partly filled d bands.", "r²SCAN": 2.2, "HSE06": 2.05, "rev-vdW-DF2": 2.26}, {"member": "MgAl2O4 (Fd-3m)", "note": "HSE06's value rests on elemental La, and a hybrid is poorly suited to a metal with partly filled d bands.", "r²SCAN": 0.88, "HSE06": 0.81, "rev-vdW-DF2": 1.15}, {"member": "MgF2 (P4_2/mnm)", "note": "HSE06's value rests on elemental La, and a hybrid is poorly suited to a metal with partly filled d bands.", "r²SCAN": -0.91, "HSE06": -0.96, "rev-vdW-DF2": -0.57}], "agreement": {"margin": 0.1, "all methods": {"on_each_member's_sign": {"agree": 8, "disagree": 0}, "on_each_pair's_order": {"agree": 25, "disagree": 0, "too_close_to_tell": 3}}, "rev-vdW-DF2 against HSE06": {"on_each_member's_sign": {"agree": 8, "disagree": 0}, "on_each_pair's_order": {"agree": 25, "disagree": 0, "too_close_to_tell": 3}, "mean_difference": 0.322, "mean_absolute_difference_as_percent_of_the_mean_size": 32.2, "mean_absolute_difference_in_changes_between_members_as_percent_of_their_mean_size": 7.2}, "r²SCAN against HSE06": {"on_each_member's_sign": {"agree": 6, "disagree": 0}, "on_each_pair's_order": {"agree": 15, "disagree": 0}, "mean_difference": 0.05, "mean_absolute_difference_as_percent_of_the_mean_size": 5.6, "mean_absolute_difference_in_changes_between_members_as_percent_of_their_mean_size": 4.5}, "r²SCAN+rVV10 against HSE06": {"on_each_member's_sign": {"agree": 2, "disagree": 0}, "on_each_pair's_order": {"agree": 0, "disagree": 0, "too_close_to_tell": 1}, "mean_difference": 0.04, "mean_absolute_difference_as_percent_of_the_mean_size": 5.2, "mean_absolute_difference_in_changes_between_members_as_percent_of_their_mean_size": null}}}]}